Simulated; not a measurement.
{"formula": "SrHfO3", "space_group": "Pnma", "property": "spin–orbit splittings at the band edges", "method": {"name": "r²SCAN with spin–orbit coupling", "program": "dft", "known_error": "In our tests on 11 semiconductors with no atom heavier than tellurium, r²SCAN's split-off energies were typically 5% under the measured ones (in Carrier and Wei, arXiv:cond-mat/0403409), while its gaps are usually too narrow, and its spin splittings have had only one test against measurement (Sakano et al., arXiv:1205.3005)."}, "notes": ["The bands, and so the gap, were made self-consistent with spin–orbit coupling, with no atom moved.", "The crystal has an inversion, which with time reversal keeps every level twofold, so no band's spins are split.", "The remaining notes are on the crystal's structure and ground state.", "The gap in r²SCAN is typically 20 to 30% too narrow, by our tests.", "With spin–orbit coupling a gap in r²SCAN is usually too narrow, so it needn't be nearer the real one than the gap without."], "caution": "Some of these results are doubtful; see the notes after them.", "structure": {"cell": {"a": 5.798, "b": 8.164, "c": 5.769}, "sites": [["Sr", "4c", 0.0264, 0.25, 0.4943], ["Hf", "4a", 0, 0, 0], ["O", "4c", 0.4848, 0.25, 0.5696], ["O", "8d", 0.2178, 0.5365, 0.7176]], "relaxed_in": "r²SCAN", "starting_structure": "a calculated one from the Materials Project"}, "values": {"r²SCAN_gap_without_the_coupling_eV": 4.78, "r²SCAN_gap_with_the_coupling_eV": 4.67, "valence_top_at": "Γ", "conduction_bottom_at": "Γ", "valence_spin_splitting_meV": 0, "valence_spin_splitting_coefficient_α_eV_Å": 0, "conduction_split_off_energy_eV": 0.25, "conduction_spin_splitting_meV": 0, "conduction_spin_splitting_coefficient_α_eV_Å": 0}, "measured": ["Measured on SrHfO3 (Pnma): band gap 6.1 eV (film, spectroscopic ellipsometry)."], "ground_state": {"method": "r²SCAN", "program": "dft", "energy_above_hull_meV_per_atom": 0, "magnetic_order": "none"}, "notes_on_the_results": {"notes": ["Without the coupling, the valence edge at Γ has three levels within 61 meV. With it, the second pair of levels there lies 48 meV lower than the first, and the third 113 meV lower. The closest fit to one threefold level has a split-off energy of 78 meV. That doesn't count as a value, since without the coupling another level lies only 26 meV beyond them, and may be among those pairs.", "Without the coupling, the conduction edge at Γ has three levels within 77 meV. With it, the second pair of levels there lies 32 meV higher than the first, and the third 273 meV higher. That fits one threefold level which the crystal field has split, with a split-off energy of 251 meV, though the levels' orbitals weren't examined."]}, "run_times": {"this_property": ["r²SCAN+SOC single point with band energies (20 atoms, 36 k-points, with a search for the band edges): 5.1 min on 16 vCPUs (AMD EPYC)."]}}